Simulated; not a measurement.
{"what": "Modifying a surface, as before an etch: added HBr, on bare GaN(10-10)", "coverage": "9 HBr molecules in the cell, which is 9.1 per nm², or 3/2 for each (1×1) cell of the unreconstructed face", "series": "The coverage changes, through 1, 2, 3, 4, 6 and 9 in the cell.", "method": "Plane-wave PAW DFT in our DFT code, with a smooth cutoff centred on 570 eV, a Γ-centred 2×2 mesh, a dipole correction, and Gaussian smearing of 0.02 eV, extrapolated to zero. Slabs and gases were relaxed in r²SCAN+rVV10. RPBE, rev-vdW-DF2 and HSE06 are single points on the r²SCAN+rVV10 structures and lattice, and of those only rev-vdW-DF2 has dispersion. The cell keeps the untreated lattice, so a modified layer can be strained. Energies have no zero-point, thermal or spin–orbit terms, and none is a barrier. Each slab's energy had a search for lower electronic states, spin-polarised ones included (a lighter one in HSE06). Each gas is the lowest of a few shapes, in each functional's own lowest spin, which needn't be the measured ground state.", "starting_surface": "Ga₄₈N₄₈, over 98.6 Å². The slab was cut from the bulk crystal, with 4 bilayers and a bare, relaxed back. The lowest 2 are held.", "search": "Basin hopping with short anneals, on the learned potentials PET-MAD-XS and PET-MAD-S (1.6), which have no spin, tried 22,987 structures, with the added atoms on the surface, in its bonds and beneath it. From the lowest, 400 more were tried on another learned potential. In at least one round the lowest there didn't count, as part of its layer had come off or stood too high. The lowest structures on like materials and with other added elements were also tried here, first on a learned potential. The structure shown was missed by this coverage's own search, and made from the lowest on a material with other elements of the same groups. The surface's own atoms could move, but none was added or lost. A structure didn't count if a molecule had come off (but for a hydride that hydrogen bonds hold), if two like added atoms had bonded, if one lay among the held atoms, or if it stood over 6 Å above the starting top. DFT calculated 21 of them and relaxed 14, with PET-MAD-S choosing the optimiser's steps. The lowest in this cell needn't be the real surface's form, nor one that it can reach.", "known_errors": "This surface's values haven't been checked against measurements. On elemental metals, r²SCAN+rVV10 overbound 14 measured adatoms by a mean 12% of their bonds (0.41 eV), and RPBE erred by 5%. Against nine measured enthalpies of reactions among main-group gases, the bare electronic energies were off by a mean 2% (0.16 eV) in r²SCAN+rVV10, 8% in RPBE, 5% in rev-vdW-DF2 and 2% in HSE06. Against four of tungsten's fluorides, which also lack spin–orbit coupling, r²SCAN+rVV10 overbound by a mean 7% (0.9 eV). Removal energies haven't been checked against measurements, and aren't etch rates. They can jump by several eV between coverages, with how well the hole heals. Of about 1,600 whose remaining atoms another calculation also reached, a fifth were over 10% lower with the rest in its lowest known form. RPBE's removal energies can be far below the others'. In one test each on Si, TiN and HfO₂, relaxing the slabs in RPBE at its own volume raised them by 1, 5 and 19% (up to 0.65 eV), which closed under a fifth of that difference. A second search, twice as hard and from another seed, ended over 0.05 eV a cell above or below the first in 3 of 78 plain overlayers, and in 33 of 76 rebuilt layers. Those 33 differed by a median 3% of the mean reaction energy (0.04 eV), and four by over 10%. On the same structures and one k-point, VASP differed from our DFT code by a mean 0.7% in both 173 reaction energies (0.01 eV) and 100 removal energies (0.03 eV). Lower structures can still have been missed. A rebuilt layer's shift of levels depends on the structure that its search ended in, which all the methods share. In 76 such layers a second search moved it by a mean 22% (0.24 eV) in r²SCAN+rVV10, and by up to 2 eV, with a change of sign. It moved 78 plain overlayers' shifts by a mean 4%, and seven of those by 0.05 to 0.5 eV.", "lowest_structure_in_r²SCAN+rVV10": "Back bonds broken in the cell: 3. Added atoms that lie beneath a neighbour, other than H on N, O or a halogen: 1. Atoms other than H, N, O, S and halogens that lie over 1.2 Å from the starting places that they best match: 1 Ga (up to 5.7 Å; 1 lifted by over 1.5 Å, and at most 4.9). Still whole: 1 of the 9 HBr.", "reaction_energies_eV (negative is downhill)": [{"reaction": "HBr(g) → HBr(surface, split or whole)", "mean_from_the_starting_surface": {"r²SCAN+rVV10": -2.29, "RPBE": -1.7, "rev-vdW-DF2": -2.1, "HSE06": -2.06}, "methods_on_its_sign": "they agree", "mean_from_6_to_9_in_the_cell": {"r²SCAN+rVV10": -0.86, "RPBE": -0.72, "rev-vdW-DF2": -0.84, "HSE06": -0.73}}], "taking_off_an_atom": {"about": "The energy to take one atom of the surface into the gas, alone or with ligands from within 5 Å. PET-MAD-S ranked up to 12 unlike atoms that have enough within that reach, mostly with only their own and the nearest others, and DFT relaxed what the easiest of those left behind. That had no further search, so each value is an upper bound on its reaction's energy in this cell. A lone atom was taken from a modified site. Bonds and moves are net changes, since a like atom can drop into the hole. Only these products were tried.", "from_this_surface": [{"leaves_as": "GaBr₃(g)", "its_unpaired_electrons_in_r²SCAN+rVV10": 0, "energy_eV": {"r²SCAN+rVV10": 0.67, "RPBE": -0.25, "rev-vdW-DF2": 0.55, "HSE06": 0.09}, "methods_on_the_sign": "they disagree, though the two with dispersion agree", "bonds_cut": {"Ga–Br": 1}, "its_ligands": "It had 3 of its 3 ligands already.", "atoms_tried": 1, "largest_move_of_the_rest_Å": 0.23}, {"leaves_as": "NH₃(g)", "its_unpaired_electrons_in_r²SCAN+rVV10": 0, "energy_eV": {"r²SCAN+rVV10": 3.0, "RPBE": 2.33, "rev-vdW-DF2": 2.78, "HSE06": 2.85}, "methods_on_the_sign": "they agree", "bonds_cut": {"Ga–N": 2, "N–H": 2}, "net_bonds_gained_by_the_rest": {"Ga–Br": 2}, "its_ligands": "It had 1 of its 3 ligands, and took 2 from other atoms.", "atoms_tried": 10, "largest_move_of_the_rest_Å": 2.9, "with_the_rest_in_its_lowest_known_form": {"about": "Another calculation reached a lower structure of the remaining atoms, by taking NH₃ off the surface with added HBr (9 in the cell), in another structure of that surface. Getting there from this one may take several hops, which weren't calculated.", "energy_eV": {"r²SCAN+rVV10": 0.72, "RPBE": 0.34, "rev-vdW-DF2": 0.67, "HSE06": 0.53}}}]}, "the_modified_layer": {"about": "All in r²SCAN+rVV10, as means over each group. For the surface's own atoms, two numbers are the values before and after the modification. Bonds are judged by distance. A back bond joins two of the starting surface's atoms, other than H and terminal groups, and counts as broken once it's 25% longer or another atom has gone into it. ICOHP (more negative for a stronger covalent bond, and not a bond energy) and the bond order ICOBI come from our DFT code's own, still provisional projection, and compare only between bonds of the same elements. Bader's charges are left out where their basins are in doubt. Löwdin's depend on the projection, and show only trends.", "added_atoms": [{"atoms": "7 Br, bonded to 1 Ga", "height_over_those_Å": 1.37, "Bader_charge_e": -0.51, "Löwdin_charge_e": -0.18, "Br–Ga": {"length_Å": 2.297, "range_Å": [2.26, 2.32], "ICOHP_eV": -6.49, "ICOBI": 0.93}}, {"atoms": "1 Br, bonded to 1 H", "height_over_those_Å": -0.52, "Bader_charge_e": -0.19, "Löwdin_charge_e": -0.14, "Br–H": {"length_Å": 1.44, "ICOHP_eV": -6.73, "ICOBI": 0.89}}, {"atoms": "1 Br, bonded to 2 Ga, with at least one of those over 0.6 Å above it", "height_over_those_Å": -0.22, "Bader_charge_e": -0.55, "Löwdin_charge_e": -0.1, "Br–Ga": {"length_Å": 2.556, "range_Å": [2.39, 2.72], "ICOHP_eV": -3.97, "ICOBI": 0.55}}, {"atoms": "8 H, bonded to 1 N", "height_over_those_Å": 0.86, "Bader_charge_e": 0.41, "Löwdin_charge_e": 0.32, "H–N": {"length_Å": 1.025, "ICOHP_eV": -8.73, "ICOBI": 0.83}}, {"atoms": "1 H, bonded to 1 Br", "height_over_those_Å": 0.52, "Bader_charge_e": 0.16, "Löwdin_charge_e": 0.18, "H–Br": {"length_Å": 1.44, "ICOHP_eV": -6.73, "ICOBI": 0.89}}], "lowest_and_highest_added_atom_over_the_starting_top_Å": [-0.49, 5.37], "mean_distance_to_the_nearest_like_added_atom_Å": {"H": 2.85, "Br": 3.58}, "the_surface's_atoms": [{"atoms": "5 Ga, bonded to 1 Br of the added atoms", "rise_Å": 0.3, "Bader_charge_e": [1.55, 1.62], "change_of_Löwdin_charge_e": -0.15, "back_bonds_an_atom": {"before": 3.0, "kept": 3.0}, "kept_back_bonds": {"to": "N", "length_Å": [1.867, 1.943], "ICOHP_eV": [-6.69, -5.46], "ICOBI": [0.85, 0.65]}}, {"atoms": "1 lifted Ga, bonded to 4 Br of the added atoms", "rise_Å": 4.9, "Bader_charge_e": [1.55, 1.4], "change_of_Löwdin_charge_e": -0.41, "back_bonds_an_atom": {"before": 3.0, "kept": 0.0, "broken": 3.0}}, {"atoms": "8 N, bonded to 1 H of the added atoms", "rise_Å": -0.06, "Bader_charge_e": [-1.6, -1.51], "change_of_Löwdin_charge_e": 0.03, "back_bonds_an_atom": {"before": 3.2, "kept": 2.9, "broken": 0.4}, "kept_back_bonds": {"to": "Ga", "length_Å": [1.885, 1.933], "ICOHP_eV": [-6.61, -5.71], "ICOBI": [0.8, 0.663]}}], "broken_back_bonds_in_the_cell": 3, "held_by_hydrogen_bonds_alone": {"HBr": 1}}, "levels_eV": {"about": "The edges are the highest filled and lowest empty levels on the mesh, from the vacuum over the top face. The whole slab's are often states of its untreated back, so the upper half's take only levels with a third or more of their weight above about the starting slab's middle, and can jump by 1 eV or more as a level crosses that share. They are a thin slab's, which may be surface states, and aren't the bulk's ionisation energy or electron affinity.", "edges": {"r²SCAN+rVV10": {"before": {"whole_slab": [-5.87, -3.91], "upper_half": [-5.87, -3.91]}, "after": {"whole_slab": [-7.38, -5.49], "upper_half": [-7.38, -4.31]}}, "HSE06": {"before": {"whole_slab": [-6.27, -3.46], "upper_half": [-6.27, -3.46]}, "after": {"whole_slab": [-7.88, -5.23], "upper_half": [-7.88, -4.02]}}}, "rise_of_the_vacuum_level_over_the_held_atoms'_potential": {"r²SCAN+rVV10": 1.79, "RPBE": 1.83, "rev-vdW-DF2": 1.61, "HSE06": 1.98}}, "other_structures": {"others_that_r²SCAN+rVV10_relaxed_to_within_0.01_to_0.2_eV_a_cell": 0, "some_with_other_sites_or_bonds (which needn't be the next lowest)": [{"r²SCAN+rVV10_energy_above_this_one_eV_a_cell": 0.21, "added_atoms": "9 H bonded to 1 N; 7 Br bonded to 1 Ga; 1 Br bonded to 2 Ga; 1 Br bonded to 2 Ga, with at least one of those over 0.6 Å above it. Broken bonds of the surface's own: 5."}]}, "structure": {"about": "Relaxed in r²SCAN+rVV10, in Cartesian Å, and without its 48 deepest atoms.", "cell": [[10.845, 0.0, 0.0], [-4.937, 9.095, 0.0], [0.0, 0.0, 29.0]], "added": ["Br 1.89 7.73 16.50", "Br -1.95 8.40 16.29", "Br 5.46 2.17 15.50", "H -1.43 6.10 15.50", "Br -0.88 4.87 14.97", "Br 3.42 4.27 13.40", "Br 8.20 0.70 13.36", "Br 0.56 2.20 13.34", "Br 6.69 5.80 13.31", "Br 0.01 8.06 13.25", "H -0.92 5.01 12.11", "H 4.34 2.01 12.09", "H 7.15 3.49 12.07", "H 4.66 8.06 12.05", "H 1.89 6.51 12.05", "H 1.75 0.10 11.99", "H -3.01 6.95 10.66", "H -1.43 7.85 10.64"], "others": ["Ga 0.19 9.04 15.78", "Ga 0.19 2.98 11.20", "Ga 5.75 6.05 11.20", "Ga 8.23 1.48 11.18", "Ga 2.96 4.54 11.17", "Ga 5.43 0.01 11.15", "N -0.75 4.72 11.14", "N 4.51 1.70 11.12", "N 7.31 3.19 11.10", "N 4.82 7.74 11.09", "N 2.03 6.25 11.07", "N 1.80 0.02 10.97", "Ga 2.76 1.47 10.27", "Ga -4.87 9.09 10.26", "N 9.91 1.69 10.25", "N 1.87 3.22 10.25", "Ga -2.46 4.55 10.25", "N 4.66 4.75 10.25", "Ga 5.58 3.05 10.24", "N 7.11 0.20 10.24", "Ga 0.30 6.06 10.24", "Ga 3.11 7.60 10.22", "N -0.53 7.80 10.15", "N 7.38 6.19 10.15", "N -2.16 3.98 8.42", "Ga 9.61 2.26 8.41", "N 5.88 2.48 8.41", "Ga 1.56 3.78 8.41", "N 0.62 5.50 8.41", "Ga 4.36 5.31 8.40", "N 3.42 7.03 8.40", "N 3.10 0.98 8.39", "Ga 6.81 0.76 8.39", "N 6.20 8.55 8.39", "Ga 7.13 6.84 8.35", "Ga -0.93 8.36 8.34", "Ga 6.98 3.80 7.50", "Ga 1.39 0.77 7.49", "Ga -1.08 5.31 7.49", "Ga 1.71 6.82 7.49", "Ga 4.18 2.29 7.49", "Ga 4.50 8.35 7.49", "N 3.25 4.01 7.49", "N 0.46 2.48 7.48", "N 8.51 0.97 7.48", "N 6.04 5.50 7.47", "N 0.79 8.54 7.47", "N -2.01 7.02 7.47"]}, "run_times": ["r²SCAN+rVV10 relaxation of the starting surface in our DFT code, with other functionals' single points (96 atoms): 776 s on 16 vCPUs (AMD EPYC).", "r²SCAN+rVV10 relaxations of a gas in our DFT code, with other functionals' single points, 3 runs (2 to 4 atoms): 56 to 320 s each on 8 vCPUs (AMD EPYC, Intel Xeon).", "relaxations with the treatment undone, on the learned potential PET-MAD-S (1.6): 32 s on 16 vCPUs (AMD EPYC 9755).", "HSE06 single points in our DFT code, from r²SCAN+rVV10's states, 2 runs (96 to 114 atoms): 29 to 97 s each on one H100.", "basin hopping on the learned potentials PET-MAD-XS and PET-MAD-S (1.6), 2 runs (114 atoms): 2,694 to 3,384 s each on 16 vCPUs (AMD EPYC).", "random changes to structures, with no calculation, 2 runs: 6 to 7 s each on 4 vCPUs (AMD EPYC).", "relaxations with a learned potential, and not DFT, 4 runs (114 atoms): 2 to 31 s each on one shared H100.", "r²SCAN+rVV10 relaxations of a coverage's candidates in our DFT code, with other functionals' single points, 2 runs (114 atoms): 735 to 2,005 s each on 16 vCPUs (Intel Xeon, Intel Xeon 6975P-C).", "r²SCAN+rVV10 relaxations of the surfaces that products leave behind, in our DFT code, with other functionals' single points (110 atoms): 1,978 s on 16 vCPUs (AMD EPYC 9755)."]}